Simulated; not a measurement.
{"series": "Selective deposition: CoCp₂ [bis(cyclopentadienyl)cobalt], after each inhibitor, on two surfaces. The first is bare Co(0001), and the second is amorphous SiO₂ with 4.1 OH per nm²", "what_changes": "the inhibitor", "about": "These values are gathered from the members' own records, and the series may have further members that aren't given here. A pair of members is compared in the methods that have both. The methods disagree on it if two put it in opposite orders, each by more than any stated margin, and it's otherwise too close to tell if one is within that margin. Signs are counted likewise. A percentage is null where the mean size is within the margin. Agreement between methods doesn't show that they're right.", "quantities": [{"quantity": "the inhibitor's binding energy on the first clean surface less that on the second, in eV, which is negative where the first binds it more strongly", "methods_and_checks": ["Plane-wave PAW DFT, on periodic slabs. Learned potentials quenched any glass and proposed the poses and paths, and r²SCAN+rVV10 refined the lowest, so it gives the structures, bond lengths and charges. The other functionals' energies are single points on those structures, with hybrids only where the slab has a gap. A lower pose or path may exist, and only a few sorts of first reaction were searched. This method's transition states missed our check against measurements: r²SCAN+rVV10 put 18 of 19, mostly of small molecules on silicon and metals, lower against the gas than experiments do, and was off by 0.38 eV on average (76% of their mean size, or 3.7 decades in a rate at 250 °C), and rev-vdW-DF2 by 0.30 eV (59%). A second check judged r²SCAN+rVV10's mean errors by pass marks that we fixed beforehand. Its measurements are mostly of small molecules, and its desorptions mostly of weakly bound ones, near 200 K. The 55 free-energy barriers to desorption from metals were 22% off, mostly too high, which passes, but is no better than guessing one value for all (rev-vdW-DF2 was 30% off, mostly too low, and misses). Without Au and Ag r²SCAN+rVV10's error is 32%, which would miss. The 31 on bare oxides and graphite were 18% off, which passes (rev-vdW-DF2 was 29% off, and misses). The 20 prefactors of desorption were 1.5 decades off, mostly too high, which only just passes, but is no better than guessing one value for all. The 16 free-energy barriers to a first reaction on metals were 26% off, mostly too low, which misses (rev-vdW-DF2 was 26% off, mostly too low, and misses). The 14 free-energy barriers to a layer's decomposition on metals were 51% off, mostly too high, which misses, and is no better than guessing one value for all (rev-vdW-DF2 was 50% off, and misses). The worst was four times too high, in a perfect layer that left its fragments no free site, and 3 more layers gave no value. The 10 chances that a precursor reacts at a collision were 4.2 decades off, too high in 8, which misses, and is no better than guessing one value for all (rev-vdW-DF2 was 4.0 decades off, too high in 8, and misses). About half of those references are our estimates from the dose that saturates a face, whereas the calculation is for its best site. The 12 chances that H₂ or CH₄ reacts at a collision with a metal were 1.6 decades off, too high in 12, which passes (rev-vdW-DF2 was 1.0 decades off, too high in 10, and passes). The 43 full layers' densities were 27% off, which misses. On metals the outcome was right for 42 of 43 molecules that react on heating, and 18 of 27 that leave whole, which misses. Another 5 of its slowest cases hadn't ended. No rate was checked for a precursor of Mo, Ru or Hf, on a native oxide, or for any precursor on a layer. These are calculated steps on ideal slabs, and no forecast of whether or where a film grows, even where the methods agree. A rule that we built on such steps called 22 of 50 published cases of selective deposition rightly (44%), where always saying “no selectivity” gets 25."], "members": [{"member": "AcOH [acetic acid]", "r²SCAN+rVV10": 0.23, "rev-vdW-DF2": 0.33, "optB88-vdW": 0.42}, {"member": "BuSH [butanethiol]", "r²SCAN+rVV10": -0.66, "rev-vdW-DF2": -0.51, "optB88-vdW": -0.26}, {"member": "SiMe₂(NMe₂)₂ [bis(dimethylamino)dimethylsilane]", "note": "Its binding on Co(0001) has these doubts. The bound molecule comes within 2.8 Å of its periodic image, so its energy includes that contact.", "r²SCAN+rVV10": -0.13, "rev-vdW-DF2": 0.13, "optB88-vdW": 0.21}, {"member": "SiMe₃(NMe₂) [(dimethylamino)trimethylsilane]", "r²SCAN+rVV10": 0.0, "rev-vdW-DF2": 0.22, "optB88-vdW": 0.33}, {"member": "aniline", "r²SCAN+rVV10": -0.96, "rev-vdW-DF2": -0.78, "optB88-vdW": -0.32}]}]}